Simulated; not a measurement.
{"formula": "Ca3YZn4", "space_group": "P4/mmm", "property": "electric field gradients and quadrupole couplings", "method": {"name": "r²SCAN", "program": "dft", "known_error": "In our tests on 74 crystals, 83 quadrupole couplings of various elements lay typically 10% from the measured ones, and within 25% four times in five, though small ones can be far off."}, "caution": "Some of these results are doubtful; see the notes after them.", "values": {"sites": null}, "structure": {"cell": {"a": 3.632, "c": 14.506}, "sites": [["Ca", "1a", 0, 0, 0], ["Ca", "2g", 0, 0, 0.2531], ["Y", "1b", 0, 0, 0.5], ["Zn", "2h", 0.5, 0.5, 0.1247], ["Zn", "2h", 0.5, 0.5, 0.3849]], "relaxed_in": "r²SCAN", "starting_structure": "a calculated one from the Alexandria database"}, "ground_state": {"method": "r²SCAN", "program": "dft", "energy_above_hull_meV_per_atom": 25, "magnetic_order": "none"}, "notes_on_the_results": {"notes": ["The gradients are for atoms at rest. Vzz is the tensor's principal value of largest size, in 10²¹ V/m², and η its asymmetry. C_Q is the size of eQVzz/h, for ⁶⁷Zn, which has spin 5/2 and Q = +122 mb (Stone, IAEA, INDC(NDS)-0833, 2021). A site's number counts its element's sites in the structure's order. None is given as a value, since a gradient at Zn didn't settle.", "The gradient at Zn1 didn't settle, since its Vzz of about +0.09 changes by 0.07 on a coarser mesh of k-points.", "At Zn2, Vzz = +0.38 along c (towards a neighbouring Zn) and η = 0, so ⁶⁷Zn has C_Q = 1.13 MHz and its highest NQR line at 0.338 MHz. A coarser mesh of k-points changes it by 13%.", "Vzz at other sites: Ca1 +0.08, Ca2 −0.48, Y +2.88. Vzz at Ca1 is unsure, since it changes much with the k-points.", "At another element's site that isn't called unsure, a coarser mesh of k-points may change the gradient by up to a quarter, or by 0.04 × 10²¹ V/m² where it is small."]}, "run_times": {"this_property": ["r²SCAN single point with electric field gradients (8 atoms, 2,048 k-points): 16 s on 16 vCPUs (AMD EPYC).", "r²SCAN single point with electric field gradients (8 atoms, 972 k-points): 24 s on 4 vCPUs (AMD EPYC).", "Together these used 5.9 vCPU-minutes."]}}